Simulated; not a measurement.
{"formula": "La2CuAg3Al4", "space_group": "P-4m2", "property": "relaxed structure and formation energy", "method": {"name": "r²SCAN", "program": "dft", "known_error": "On alloys and other crystals with few anions or none in our tests, it missed measured formation enthalpies by 0.05 eV per atom and volumes by 1.5% on average. Its competing phases and elements may have used any of our builds. Put on one zero, their energies agreed within 0.13 meV per atom in nine of ten, but about one magnetic run in fifty ended in another state."}, "notes": ["A learned potential took the relaxation's first steps, and DFT finished it. No distortion of lower symmetry was looked for, except any that an order of spins or orbitals brings, so the crystal may be unstable against one.", "The hull is built from a list of measured and predicted phases of these elements, in the same method. Most of those were relaxed by a learned potential and then loosely by DFT, which in a few left the potential's cell as it was.", "In our tests the cohesive energies of 22 transition metals missed by 0.4 eV per atom on average, and a compound carries its elements' errors in proportion.", "The states at the Fermi level are averaged over about 0.1 eV.", "A label such as Ag1 counts that element's sites, in the structure's order.", "The formation energy is relative to double hcp La, fcc Cu, fcc Ag and fcc Al.", "Our list of phases has no other structure of this formula, so none was compared."], "structure": {"cell": {"a": 4.425, "c": 10.611}, "sites": [["La", "2g", 0, 0.5, 0.2432], ["Cu", "1a", 0, 0, 0], ["Ag", "1b", 0.5, 0.5, 0], ["Ag", "2g", 0, 0.5, 0.6344], ["Al", "1c", 0.5, 0.5, 0.5], ["Al", "1d", 0, 0, 0.5], ["Al", "2g", 0, 0.5, 0.8789]], "relaxed_in": "r²SCAN", "before_relaxation": {"source": "a calculated one from the Alexandria database", "space_group": "P-4m2", "cell": {"a": 4.44, "c": 10.692}, "sites": [["La", "2g", 0, 0.5, 0.2423], ["Cu", "1a", 0, 0, 0], ["Ag", "1b", 0.5, 0.5, 0], ["Ag", "2g", 0, 0.5, 0.6343], ["Al", "1c", 0.5, 0.5, 0.5], ["Al", "1d", 0, 0, 0.5], ["Al", "2g", 0, 0.5, 0.8765]]}}, "values": {"formation_energy_eV_per_atom": -0.368, "energy_above_hull_meV_per_atom": 52, "cohesive_energy_eV_per_atom": 3.84, "band_gap_eV": 0.0, "states_at_fermi_level_per_eV_per_atom": 0.61, "unenhanced_sommerfeld_coefficient_mJ_per_K2_per_mol_of_atoms": 1.44, "density_g_per_cm3": 6.18, "volume_Å3_per_atom": 20.78, "magnetic_order": "none", "dimensions_of_bonding": 3, "is_polar": false, "nearest_neighbours_Å": {"Ag–Al": 2.56, "Cu–Al": 2.56, "La–Al": 3.39}, "neighbours": {"La": "8 Al (4 at 3.39 and 4 at 3.51 Å), 6 Ag (4 at 3.39 and 2 at 3.40 Å) and 2 Cu at 3.40 Å", "Cu": "4 Al at 2.56 Å, 4 Ag at 3.13 Å and 4 La at 3.40 Å [distorted cuboctahedron]", "Ag1": "4 Al at 2.56 Å, 4 Cu at 3.13 Å and 4 La at 3.40 Å [distorted cuboctahedron]", "Ag2": "5 Al (1 at 2.59 and 4 at 2.63 Å) and 4 La at 3.39 Å", "Al1 and Al2": "4 Ag at 2.63 Å, 4 Al at 3.13 Å and 4 La at 3.51 Å [distorted cuboctahedron]", "Al3": "2 Cu at 2.56 Å, 3 Ag (2 at 2.56 and 1 at 2.59 Å) and 4 La at 3.39 Å"}, "lowest_mixture_of_other_formulas": [{"formula": "La2Ag5Al5", "space_group": "Pmmm", "share_of_atoms": 0.455, "formation_energy_eV_per_atom": -0.394, "structure_is_from": "Alexandria"}, {"formula": "LaCu2Al3", "space_group": "P6/mmm", "share_of_atoms": 0.3, "formation_energy_eV_per_atom": -0.484, "structure_is_by_analogy": true}, {"formula": "LaAgAl", "space_group": "Imm2", "share_of_atoms": 0.181, "formation_energy_eV_per_atom": -0.439, "structure_is_by_analogy": true}, {"formula": "La14Ag51", "space_group": "P-6", "share_of_atoms": 0.064, "formation_energy_eV_per_atom": -0.253, "structure_is_from": "the Materials Project"}], "energy_above_that_mixture_meV_per_atom": 52}, "notes_on_the_results": {"notes": ["No lower state came from starting with parallel or opposed spins."]}, "run_times": {"relaxation_and_ground_state": ["The learned potential PET-MAD, first guess at the structure, which DFT may not use (10 atoms): 11 s on 4 vCPUs (Intel Xeon).", "r²SCAN single point, 8 runs (10 atoms): from 11 s (192 k-points, light settings) to 33 s (192 k-points, spin-polarised, light settings) on 4 vCPUs (AMD EPYC), summing to 2.7 min.", "r²SCAN single point, 4 runs (20 atoms, spin-polarised, light settings): from 19 s (98 k-points) to 27 s (96 k-points) on 16 vCPUs (AMD EPYC), summing to 86 s.", "r²SCAN relaxation, 2 runs (10 atoms): 8 s (196 k-points, 5 steps) and 14 s (432 k-points, 4 steps) on 16 vCPUs (AMD EPYC).", "r²SCAN single point with band energies (10 atoms, 256 k-points, bands at 121 k-points): 28 s on 16 vCPUs (Intel Xeon).", "Together these used 48 vCPU-minutes."]}}